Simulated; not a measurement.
{"formula": "Ag4Zn3Al", "space_group": "P4/mmm", "property": "relaxed structure and formation energy", "method": {"name": "r²SCAN", "program": "dft", "known_error": "On alloys and other crystals with few anions or none in our tests, it missed measured formation enthalpies by 0.05 eV per atom and volumes by 1.5% on average. Its competing phases and elements may have used any of our builds. Put on one zero, their energies agreed within 0.13 meV per atom in nine of ten, but about one magnetic run in fifty ended in another state."}, "notes": ["A learned potential took the relaxation's first steps, and DFT finished it. No distortion of lower symmetry was looked for, except any that an order of spins or orbitals brings, so the crystal may be unstable against one.", "The hull is built from a list of measured and predicted phases of these elements, in the same method. Most of those were relaxed by a learned potential and then loosely by DFT, which in a few left the potential's cell as it was.", "In our tests the cohesive energies of 22 transition metals missed by 0.4 eV per atom on average, and a compound carries its elements' errors in proportion.", "The states at the Fermi level are averaged over about 0.1 eV.", "A label such as Ag1 counts that element's sites, in the structure's order.", "The formation energy is relative to fcc Ag, hcp Zn and fcc Al.", "Our list of phases has no other structure of this formula, so none was compared."], "structure": {"cell": {"a": 3.037, "c": 13.584}, "sites": [["Ag", "2g", 0, 0, 0.1243], ["Ag", "2g", 0, 0, 0.373], ["Zn", "1c", 0.5, 0.5, 0], ["Zn", "2h", 0.5, 0.5, 0.2471], ["Al", "1d", 0.5, 0.5, 0.5]], "relaxed_in": "r²SCAN", "before_relaxation": {"source": "a calculated one from the Alexandria database", "space_group": "P4/mmm", "cell": {"a": 3.068, "c": 13.814}, "sites": [["Ag", "2g", 0, 0, 0.1238], ["Ag", "2g", 0, 0, 0.3736], ["Zn", "1c", 0.5, 0.5, 0], ["Zn", "2h", 0.5, 0.5, 0.2465], ["Al", "1d", 0.5, 0.5, 0.5]]}}, "values": {"formation_energy_eV_per_atom": -0.023, "energy_above_hull_meV_per_atom": 31, "cohesive_energy_eV_per_atom": 2.46, "band_gap_eV": 0.0, "states_at_fermi_level_per_eV_per_atom": 0.22, "unenhanced_sommerfeld_coefficient_mJ_per_K2_per_mol_of_atoms": 0.51, "density_g_per_cm3": 8.67, "volume_Å3_per_atom": 15.67, "magnetic_order": "none", "dimensions_of_bonding": 3, "is_polar": false, "nearest_neighbours_Å": {"Ag–Zn": 2.72, "Ag–Al": 2.75}, "neighbours": {"Ag1": "8 Zn (4 at 2.72 and 4 at 2.73 Å) and 4 Ag at 3.04 Å", "Ag2": "4 Zn at 2.75 Å, 4 Al at 2.75 Å and 4 Ag at 3.04 Å", "Zn1": "8 Ag at 2.73 Å and 4 Zn at 3.04 Å", "Zn2": "8 Ag (4 at 2.72 and 4 at 2.75 Å) and 4 Zn at 3.04 Å", "Al": "8 Ag at 2.75 Å and 4 Al at 3.04 Å"}, "shortest_distances_of_other_pairs_Å": {"Zn–Al": 3.43}, "lowest_mixture_of_other_formulas": [{"formula": "AgZn2", "space_group": "Fd-3m", "share_of_atoms": 0.562, "formation_energy_eV_per_atom": -0.048, "structure_is_by_analogy": true}, {"formula": "Ag3Al", "space_group": "R3", "share_of_atoms": 0.375, "formation_energy_eV_per_atom": -0.064, "structure_is_from": "the Materials Project"}, {"formula": "AgAl", "space_group": "Pmmn", "share_of_atoms": 0.062, "formation_energy_eV_per_atom": -0.043, "structure_is_from": "Alexandria"}], "energy_above_that_mixture_meV_per_atom": 31}, "notes_on_the_results": {"notes": ["No lower state came from starting with parallel spins."]}, "run_times": {"relaxation_and_ground_state": ["The learned potential PET-MAD, first guess at the structure, which DFT may not use (8 atoms): 15 s on 4 vCPUs (AMD EPYC).", "r²SCAN single point, 5 runs (8 atoms): from 7 s (256 k-points, light settings) to 11 s (768 k-points) on 4 vCPUs (AMD EPYC), summing to 47 s.", "r²SCAN relaxation (8 atoms, 288 k-points, 5 steps): 17 s on 4 vCPUs (AMD EPYC).", "r²SCAN single point with band energies (8 atoms, 324 k-points, bands at 198 k-points): 23 s on 4 vCPUs (AMD EPYC).", "Together these used 6.8 vCPU-minutes."]}}